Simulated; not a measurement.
{"formula": "TaNb3In2C2", "space_group": "P3m1", "property": "plasma frequency and Fermi velocity", "method": {"name": "r²SCAN", "program": "The DFT code and BoltzTraP2 26.3.1", "known_error": "In our tests on 28 metals, its plasma frequencies missed the measured ones by 13% in the median and were mostly too high, most of all in the magnets Fe and FeSn, at 1.7 and 2.6 times the measured."}, "notes": ["BoltzTraP2 interpolated the bands from 423 irreducible k-points. The sums over the Fermi surface are at 300 K, without spin–orbit coupling. The plasma frequency is Drude's, unscreened. All electrons are taken to have one mean free path λ, which isn't calculated. Correlations that make electrons heavier are left out."], "values": {"plasma_frequency_eV": 4.25, "rms_fermi_velocity_1e5_m_per_s": 5.14, "resistivity_times_mean_free_path_1e-16_ohm_m2": 15.1, "lowest_plasma_frequency_eV": 3.07, "highest_plasma_frequency_eV": 4.73, "resistivity_times_mean_free_path_along_best_axis_1e-16_ohm_m2": 12.7, "resistivity_times_mean_free_path_along_worst_axis_1e-16_ohm_m2": 23.7}, "structure": {"cell": {"a": 3.174, "c": 14.444}, "sites": [["Ta", "1a", 0, 0, 0], ["Nb", "1a", 0, 0, 0.334], ["Nb", "1b", "1/3", "2/3", 0.4995], ["Nb", "1b", "1/3", "2/3", 0.8349], ["In", "1a", 0, 0, 0.6673], ["In", "1b", "1/3", "2/3", 0.167], ["C", "1c", "2/3", "1/3", 0.4169], ["C", "1c", "2/3", "1/3", 0.9188]], "relaxed_in": "r²SCAN", "starting_structure": "a calculated one, made by putting other elements into a structure from the Materials Project or the Crystallography Open Database and relaxing it with the learned potential PET-OMat"}, "ground_state": {"method": "r²SCAN", "program": "dft", "energy_above_hull_meV_per_atom": 14, "magnetic_order": "none"}, "notes_on_the_results": {"notes": ["The plasma frequency is 4.73 eV in the ab plane and 3.07 along c, with a root mean square of 4.25. On their own k-mesh, these sums have 0.41 states per eV and atom at the Fermi level.", "The resistivity times λ is 12.7 × 10⁻¹⁶ Ω m² in the ab plane and 23.7 along c, with a harmonic mean of 15.1."]}, "run_times": {"this_property": ["r²SCAN single point with band energies (8 atoms, 432 k-points, bands at 100 k-points): 22 s on 4 vCPUs (AMD EPYC).", "r²SCAN single point with band energies, 4 runs (8 atoms, 432 k-points): from 10 s (bands at 181 k-points) to 16 s (bands at 320 k-points) on 16 vCPUs (AMD EPYC), summing to 56 s.", "BoltzTraP2, band interpolation and Boltzmann transport, 3 runs (8 atoms, 5 bands): from 6 s (100 irreducible k-points) to 8 s (423 irreducible k-points) on 4 vCPUs (AMD EPYC), summing to 20 s.", "Together these used 18 vCPU-minutes."]}}